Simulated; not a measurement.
{"formula": "Ag4ZrSe4", "space_group": "I-42m", "property": "phonon spectrum", "method": {"name": "harmonic phonons by finite displacements in r²SCAN+rVV10", "program": "Our DFT code for the forces and phonopy 4.13 for the interpolation, with our own scripts for the force constants and sums", "known_error": "In our tests of r²SCAN, 11 of 136 crystals with a measured structure had an imaginary mode, and in 7 crystals whose lowest mode was at 20i to 73i cm⁻¹, VASP's lay within 9 cm⁻¹ of it."}, "notes": ["The force constants are from frozen waves at 4 distinct wavevectors, on a superlattice that is at least 12 Å across.", "The LO–TO splitting is from Born charges and ε∞ found by perturbation theory in our DFT code with r²SCAN.", "The optical frequencies at Γ are without the shift of the longitudinal modes.", "The zone's boundary is listed only where a wave doubles the cell.", "The dispersion's lines are in the reciprocal axes of the conventional cell, and run from Γ up to the wave that doubles the primitive cell. A point with * is interpolated, which is least sure for the lowest branches, and can make a real mode imaginary. At ζ = 0 the longitudinal modes have their shift for that direction.", "A negative frequency is an imaginary one.", "Wavevectors q are in the reciprocal axes of the conventional cell.", "The remaining notes are on the crystal's structure and ground state.", "r²SCAN+rVV10 puts Cu's and Ag's filled d levels too high, so such a compound's gap is typically 0.6 to 1.1 eV too narrow, and can close."], "caution": "Some of these results are doubtful; see the notes after them.", "values": {"has_imaginary_modes": true, "most_imaginary_frequency_cm-1": -11, "most_imaginary_at": "q = (1/2, 1/2, 0)", "highest_frequency_cm-1": 279, "optical_frequencies_at_gamma_cm-1": [19, 19, 32, 67, 72, 72, 85, 91, 91, 117, 128, 128, 145, 145, 146, 148, 149, 153, 156, 156, 233, 267, 269, 269], "highest_longitudinal_frequency_at_gamma_cm-1": 279, "frequencies_at_zone_boundary_cm-1": {"q = (1/2, 1/2, 0)": [-11, 14, 15, 42, 43, 48, 69, 74, 81, 82, 85, 105, 123, 127, 130, 137, 138, 144, 152, 152, 155, 157, 159, 232, 272, 273, 276], "q = (1/2, 0, 1/2)": [11, 24, 28, 31, 39, 59, 70, 72, 75, 86, 92, 95, 122, 127, 128, 138, 140, 147, 147, 150, 153, 156, 160, 232, 268, 271, 276], "q = (0, 0, 1)": [17, 17, 26, 26, 26, 48, 72, 72, 78, 86, 93, 93, 120, 133, 133, 139, 139, 144, 147, 149, 153, 157, 157, 228, 270, 270, 276]}, "dispersion_cm-1": {"(ζ, 0, 0)": {"ζ = 0": [0, 0, 0, 19, 20, 32, 67, 72, 72, 85, 91, 91, 117, 128, 131, 145, 145, 146, 148, 149, 153, 156, 158, 233, 267, 269, 279], "ζ = 1/2*": [9, 22, 28, 31, 44, 55, 70, 74, 75, 85, 93, 95, 123, 125, 128, 137, 143, 145, 146, 151, 152, 158, 159, 232, 268, 272, 276], "ζ = 1": [17, 17, 26, 26, 26, 48, 72, 72, 78, 86, 93, 93, 120, 133, 133, 139, 139, 144, 147, 149, 153, 157, 157, 228, 270, 270, 276]}, "(ζ, ζ, 0)": {"ζ = 0": [0, 0, 0, 19, 20, 32, 67, 72, 72, 85, 91, 91, 117, 128, 131, 145, 145, 146, 148, 149, 153, 156, 158, 233, 267, 269, 279], "ζ = 1/4*": [16, 18, 23, 27, 33, 54, 66, 72, 74, 86, 86, 98, 124, 125, 126, 139, 143, 144, 150, 152, 154, 156, 159, 233, 268, 272, 276], "ζ = 1/2": [-11, 14, 15, 42, 43, 48, 69, 74, 81, 82, 85, 105, 123, 127, 130, 137, 138, 144, 152, 152, 155, 157, 159, 232, 272, 273, 276]}, "(0, 0, ζ)": {"ζ = 0": [0, 0, 0, 19, 19, 32, 67, 72, 72, 85, 91, 91, 123, 128, 128, 145, 145, 146, 148, 150, 153, 156, 156, 233, 269, 269, 276], "ζ = 1/2*": [12, 12, 23, 23, 29, 38, 68, 72, 72, 87, 92, 92, 122, 130, 130, 142, 142, 145, 149, 149, 153, 157, 157, 230, 270, 270, 276], "ζ = 1": [17, 17, 26, 26, 26, 48, 72, 72, 78, 86, 93, 93, 120, 133, 133, 139, 139, 144, 147, 149, 153, 157, 157, 228, 270, 270, 276]}}, "density_of_states": {"bin_width_cm-1": 20, "percent_of_modes": [6, 11, 5, 11, 10, 1, 15, 26, 0, 0, 0, 4, 0, 11], "percent_imaginary": 0.2}, "mean_frequency_cm-1": null, "zero_point_energy_meV_per_atom": null, "vibrational_entropy_J_per_K_mol_atoms": null, "isochoric_heat_capacity_J_per_K_mol_atoms": null}, "structure": {"cell": {"a": 6.235, "c": 11.824}, "sites": [["Ag", "4c", 0, 0.5, 0], ["Ag", "4e", 0, 0, 0.2642], ["Zr", "2a", 0, 0, 0], ["Se", "8i", 0.2375, 0.2375, 0.1251]], "relaxed_in": "r²SCAN+rVV10", "starting_structure": "a calculated one from the Alexandria database"}, "ground_state": {"method": "r²SCAN+rVV10", "program": "our DFT code", "energy_above_hull_meV_per_atom": 80, "magnetic_order": "none"}, "notes_on_the_results": {"notes": ["There are imaginary modes at 1 of the 4 wavevectors that were calculated. The lowest calculated mode is 11i cm⁻¹ at q = (1/2, 1/2, 0). It has 66% of its kinetic energy on Ag and 34% on Se, and moves the atoms mostly perpendicular to c. Ag moves furthest. So the crystal would probably distort at 0 K, unless zero-point motion prevents it. Heat can make such a structure stable, which harmonic phonons can't show.", "The sums over the modes don't count as values, since they need every mode to be real. With every imaginary mode, which is 0.2% of all, taken as a real one of the same size, the sums over the zone give a mean frequency of 122 cm⁻¹, a zero-point energy of 22.6 meV per atom, and at 298 K an entropy of 45.1 and a heat capacity of 24.0 J/(K·mol of atoms). The lowest gap in the spectrum runs from 59 to 66 cm⁻¹."]}, "run_times": {"this_property": ["Our DFT code, r²SCAN+rVV10 single point (9 atoms, 128 k-points): 19 s on 4 vCPUs (AMD EPYC).", "Our DFT code, r²SCAN+rVV10 single point, 39 runs: from 13 s (9 atoms, 128 k-points) to 59 s (18 atoms, 64 k-points) on 16 vCPUs, summing to 17 min.", "Our DFT code, r²SCAN DFPT permittivity and Born charges with their ground state (9 atoms, 75 k-points, further k-points of its own for the field's response): 68 s on 4 vCPUs (Intel Xeon Platinum 8488C).", "phonopy, phonon spectrum and thermal properties from given force constants (9 atoms): 2 s on 4 vCPUs (AMD EPYC).", "phonopy, phonon density of states from given force constants (9 atoms): 2 s on 4 vCPUs (AMD EPYC).", "phonopy, phonon dispersion from given force constants (9 atoms): 1 s on 4 vCPUs (AMD EPYC).", "Together these used 4.6 vCPU-hours."]}}